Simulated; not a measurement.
{"fragment": "CF3C(O)CC(CF3)O", "formula": "C5O2F6", "face": "Ir(111)", "about": "Part of a network of reactions for the thermal atomic layer deposition of Ir on itself. The slab was cut from the crystal at rev-vdW-DF2's lattice (a = 3.859 Å), and is 11.1 Å thick, with its lowest 67% of atoms held. In rev-vdW-DF2's tests of this slab with Cl, CO and an adatom, a finer k-mesh than the energies' moved an energy of adsorption by up to 0.02 eV (1.0%), a wider cell (where the site was the same) by 0.05 eV (2.3%), and more held layers by 0.06 eV (2.9%), where the percentages are of those energies' mean size.", "method": "Plane-wave PAW DFT. rev-vdW-DF2 made the structures and vibrations, from starts that learned potentials proposed, and r²SCAN+rVV10, optB88-vdW and RPBE are single points on those structures. optB88-vdW is close kin to rev-vdW-DF2, so their agreement shows little, and RPBE has no dispersion, so it binds large fragments too weakly. A star marks what is adsorbed. Each fragment is alone in its cell on a clean face, where a film that grows is crowded and rough. Energies are electronic, with no zero-point energy unless they say so. The slab is Ir150, with its lowest 100 atoms held, in a cell of 1.61 nm² by 30 Å, with a dipole correction. Its k-mesh is 2×2 shifted for structures and 3×3 shifted for energies, which are extrapolated from a Gaussian smearing of 0.2 eV. Each energy had a search for lower electronic states. rev-vdW-DF2's also tested for a magnet, and the other methods have spin only where it found one. Free molecules and solids were relaxed in rev-vdW-DF2 too, in cells and meshes of their own, and each method has one cutoff for them and the slab. Atoms count as bonded within 1.22 times the sum of their covalent radii plus 0.1 Å, and hollows of different stacking aren't told apart. Wavenumbers are with the slab held still, so by the reduced mass the stretch of a bond to one of its atoms is too low, by up to about half where that atom is much the lighter.", "search": "The learned potential PET-MAD relaxed 112 starts, which were made by docking it at random sites. It then tried 96 changes to the lowest. Another learned potential relaxed 144 more starts. DFT relaxed 4 of the proposed structures.", "known_errors": ["Against 9 binding energies of H, O and small molecules on Ru, Rh and Ir, derived from measurements, the mean absolute error was 0.33 eV (29% of the mean size) in rev-vdW-DF2, 0.49 (43%) in r²SCAN+rVV10, 0.33 (29%) in optB88-vdW and 0.29 (25%) in RPBE. In rev-vdW-DF2, all of them were too strong. RPBE's error is mostly that of NH₃ and two alkanes, which it binds too weakly or not at all. In rev-vdW-DF2, 7 differences between them of over 0.2 eV (0.61 on average) were 25% off, and 100% had the right sign. So rev-vdW-DF2 missed our pass mark (0.2 eV and 25%, with differences under 50% off and 85% right in sign). Trends between faces are barely tested. No measured case had a halogen, a precursor or a large ligand, or was on Mo or a compound.", "A random 75 early fragments were searched again, about three times as hard and from another seed. In rev-vdW-DF2 that found a state over 0.1 eV lower (3% of a mean formation energy) in 6 of them, by at most 0.8 eV. The larger ones among them had had about 50 to 65 starts on PET-MAD, where later ones have 112."], "first_starts_that_became_something_else_on_PET-MAD": {"CF3CCC(CF3)O* + O*": 1, "CF2C(O)CC(CF3)O* + F*": 1}, "formation_energy_eV": {"reaction": "2 H2O(g) + 5 CH4(g) + 6 HF(g) → CF3C(O)CC(CF3)O* + 15 H2(g)", "rev-vdW-DF2": 8.97, "r²SCAN+rVV10": 9.33, "optB88-vdW": 8.68, "RPBE": 12.11, "range": "3.43 eV, 35% of their mean size (0.65 eV without RPBE)", "signs": "agree"}, "in_rev-vdW-DF2": {"bonded": "O to 1 Ir (×2); C to 2 Ir", "bonds_to_the_slab_Å": {"O1–Ir(s)": [2.08], "C3–Ir(s)": [2.17, 2.17], "O5–Ir(s)": [2.08]}, "own_bonds_Å": {"O1–C2": 1.27, "C2–C3": 1.44, "C3–C4": 1.44, "C4–O5": 1.27, "C4–C6": 1.55, "C6–F7": 1.34, "C6–F8": 1.35, "C6–F9": 1.35, "C2–C10": 1.55, "C10–F11": 1.35, "C10–F12": 1.35, "C10–F13": 1.34}, "bader_charge_e": -0.76, "bader_charges_e": {"O1": -1.03, "C2": 0.83, "C3": -0.22, "C4": 0.82, "O5": -1.03, "C6": 1.79, "F7": -0.61, "F8": -0.62, "F9": -0.62, "C10": 1.79, "F11": -0.62, "F12": -0.62, "F13": -0.61}, "work_function_eV": {"clean": 5.75, "with_it": 5.82}, "d_band_centre_of_the_bonded_atoms_when_clean_eV": -2.13, "largest_move_of_a_slab_atom_Å": 0.12, "wavenumbers_cm-1": "24 39 56 59 68 99 118 150 169 177 192 252 265 284 341 405 458 471 485 489 498 579 580 625 663 686 700 756 851 1064 1073 1103 1128 1139 1142 1243 1304 1443 1446", "poses_and_their_eV_above_it_on_the_structures_mesh": [["O to 1 Ir (×2); C to 2 Ir", 0.0], ["O to 1 Ir (×2); C to 1 Ir (×2); C to 3 Ir", 0.12], ["O to 1 Ir (×2); C to 1 Ir; C to 2 Ir", 0.3], ["O to 1 Ir (×2); C to 1 Ir", 0.31]], "structure_Å": "O1 0.00 0.00 2.10; C2 0.20 -1.18 2.52; C3 -0.17 -2.37 1.81; C4 -0.54 -3.56 2.51; O5 -0.34 -4.74 2.09; C6 -1.41 -3.54 3.79; F7 -0.86 -4.28 4.77; F8 -2.63 -4.06 3.50; F9 -1.61 -2.29 4.25; C10 1.07 -1.21 3.80; F11 1.26 -2.47 4.25; F12 2.29 -0.69 3.52; F13 0.52 -0.48 4.77; Ir(s) -0.17 0.07 0.03; Ir(s) -1.53 -2.34 0.12; Ir(s) 1.19 -2.38 0.12; Ir(s) -0.16 -4.81 0.02"}, "run_times": ["a search for a fragment's poses with the learned potential PET-MAD (163 atoms): 2,738 s on 16 vCPUs (Intel Xeon).", "relaxations with a learned potential, and not DFT (163 atoms): 49 s on one shared H100.", "rev-vdW-DF2 relaxation of a slab, 5 runs (150 to 163 atoms): 177 to 626 s each on 16 vCPUs (AMD EPYC, Intel Xeon).", "a run of the DFT code that needed more memory, 2 runs (150 to 163 atoms): 260 to 319 s each on 16 vCPUs (AMD EPYC).", "rev-vdW-DF2 single point on a slab, with a search for lower electronic states, 2 runs (150 to 163 atoms): 962 to 1,401 s each on 32 vCPUs (AMD EPYC, Intel Xeon).", "r²SCAN+rVV10 single point on a slab, with a search for lower electronic states, 2 runs (150 to 163 atoms): 475 to 1,761 s each on 16 vCPUs (AMD EPYC, Intel Xeon).", "optB88-vdW single point on a slab, with a search for lower electronic states, 2 runs (150 to 163 atoms): 189 to 340 s each on 16 vCPUs (AMD EPYC, Intel Xeon).", "RPBE single point on a slab, with a search for lower electronic states, 2 runs (150 to 163 atoms): 123 to 562 s each on 16 vCPUs (AMD EPYC, Intel Xeon).", "rev-vdW-DF2 single point on a slab, with a search for lower electronic states (150 atoms): 111 s on 16 vCPUs (AMD EPYC).", "rev-vdW-DF2 force constants of an adsorbate by finite differences in the DFT code, 3 runs (163 atoms): 1,695 to 5,503 s each on 16 vCPUs (AMD EPYC, Intel Xeon)."]}